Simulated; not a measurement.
{"material": "amorphous SiO₂/largely crystalline HfO₂ with an oxide layer of 75% W and 25% Mo", "family": "dipole layers between amorphous silica and largely crystalline hafnia", "design": {"dopant": "W", "codopant": "Mo", "share": 25}, "added_cations_1e14_per_cm2": {"Mo": 1.81, "W": 5.44}, "method": "Learned potentials made this structure. NEP89 quenched the two films, and PET-MAD relaxed them, and then, with every mass set to 25 u, melted the middle of the stack at 5000 K, held it at 3200 K for 4.5 ps, cooled it to 1400 K in 9 ps and then to 100 K, and relaxed it. r²SCAN at 500 eV (PAW, Γ point, dipole correction) then relaxed it for up to 12 steps, towards 0.12 eV/Å. Atoms tagged 0 stayed where the potentials put them, and those tagged 2 moved as one body. The undoped stacks' and crystalline oxides' values were calculated beforehand in the DFT code, with the same PAW files. A threshold shift is the vacuum step of a blank, which is the same stack with a layer of HfO₂, less this stack's.", "check_against_measurements": "This method missed its check: for six elements, differences between mean shifts were 0.32 V off, where 0.25 was allowed and predicting no change gives 0.44. That supports a large change's direction, and not its size. The other quantities are unchecked. No measured shift was compared for Mo. No measured shift was compared for W.", "limits": "There is no silicon channel, gate metal or fixed charge, and the layer was put at the interface by hand. The potentials have no explicit long-range electrostatics. PET-MAD's energies favour large dipoles more than r²SCAN's do, so it probably exaggerates differences between layers. The slab's free faces can set its gap. The melt's height is fixed by an assumed volume for each oxide, which the added thickness mostly repeats.", "note": "This is one small glass. Its step scatters from glass to glass by 0.6 to 1.2 V, depending on the layer, so only the mean of many is a prediction. A state's shares are as the DFT code divides it among the atoms, and another division would give other shares.", "zero_of_the_shifts": "The blank only adds HfO₂ to HfO₂, which should shift nothing, yet its vacuum step lies 0.26 ± 0.05 V from that of the stack with no layer, for an unknown cause. So the zero of these shifts is unsure by about that much, and those from the blank were mostly more negative than the measured ones. This layer's mean shift is negative from the blank and positive from the stack with no layer, so the calculation doesn't show which way it moves a threshold.", "threshold_shift_of_all_cells_V": {"mean": -0.197, "standard_error": 0.074, "cells": 125, "mean_from_the_stack_with_no_layer": 0.069}, "r2SCAN": {"vacuum_step_hafnia_less_silica_eV": -0.986, "slab_gap_eV": 2.513, "highest_filled_state_shares": {"O": 0.96, "Si": 0.0, "Hf": 0.04, "W": 0.0, "Mo": 0.0}, "lowest_empty_state_shares": {"O": 0.35, "Si": 0.01, "Hf": 0.02, "W": 0.05, "Mo": 0.57}, "threshold_shift_V": -0.704, "largest_force_left_eV_per_angstrom": 0.065, "dopants": {"Mo": {"effective_coordination_number": 4.08, "oxygen_bond_angstrom": 1.801, "share_of_its_oxygens_on_Si": 0.22, "share_of_its_oxygens_on_Hf": 0.33}, "W": {"effective_coordination_number": 4.63, "oxygen_bond_angstrom": 1.842, "share_of_its_oxygens_on_Si": 0.13, "share_of_its_oxygens_on_Hf": 0.57}}, "Si_O_Si_bridges": 45, "oxygens_on_one_Si": 6, "O_O_bonds": 0}, "structure_from_the_learned_potentials": {"cell_angstrom": [10.5, 10.5, 31.0], "elements": "O O O O O O O O O Si O O Si Si O Si Si Si O O O O O O O Si O O O O O Si O O O O O O O O O O Si Si Si O Si O O O Si O O O Si Si O O Si Si Si O Si O Si Si O O Si O Si Si O Hf O O O O O O O Hf Hf O O O Hf Hf O Hf O O O Hf Hf O Hf O O O Hf O O O O O O Hf O O O O Hf O O Hf O Hf Hf O O O O Hf O Hf O O O O O Hf O Hf Hf O Hf Hf O Hf O Hf O O O O O O W W O O O W O O O O O O W O O O O Mo O W Mo O O O O O W O", "tags": "10010001001010111010110111011000110111100011001000000010111011111011000022212112122111212112221111111212121121222111112212211211122222122122212211111111111111111111111111111111", "positions_angstrom": [[2.359, 2.436, 10.502], [7.977, 2.748, 7.003], [0.426, 9.484, 7.585], [10.232, 7.897, 14.513], [2.584, 2.646, 5.875], [4.185, 0.449, 6.336], [9.515, 9.741, 5.398], [1.671, 5.819, 10.034], [2.039, 4.202, 7.901], [7.746, 1.691, 8.198], [0.214, 9.379, 12.39], [6.371, 1.012, 7.741], [3.219, 1.836, 9.241], [0.568, 9.525, 5.959], [6.313, 3.999, 13.381], [5.093, 4.345, 9.372], [2.042, 5.931, 11.606], [9.56, 9.828, 8.373], [6.45, 10.229, 10.396], [1.297, 8.131, 5.461], [8.436, 6.152, 10.29], [4.363, 2.959, 8.807], [8.597, 4.931, 5.761], [8.391, 8.274, 11.87], [7.554, 2.071, 9.77], [2.437, 2.916, 12.058], [0.085, 3.268, 6.373], [9.737, 1.021, 14.594], [8.109, 5.863, 12.852], [8.351, 9.051, 7.617], [9.152, 0.88, 8.203], [5.559, 10.349, 6.994], [3.913, 2.745, 12.701], [2.283, 8.416, 14.016], [2.138, 6.81, 7.637], [4.022, 0.576, 9.845], [9.744, 9.392, 9.907], [6.294, 1.841, 12.006], [1.926, 4.44, 12.218], [9.245, 4.48, 8.345], [2.243, 1.184, 8.028], [7.773, 6.522, 7.712], [7.763, 6.818, 11.608], [4.732, 7.57, 11.794], [9.147, 3.828, 6.837], [1.614, 5.299, 5.578], [5.429, 3.181, 12.285], [8.038, 7.598, 5.376], [1.598, 0.23, 5.626], [6.657, 4.666, 8.972], [1.607, 3.85, 6.383], [4.051, 5.562, 8.895], [10.165, 6.702, 6.741], [6.602, 9.758, 5.854], [7.227, 1.026, 10.987], [1.216, 6.734, 6.302], [1.304, 2.11, 12.955], [6.161, 6.909, 11.416], [5.011, 9.81, 9.764], [2.69, 1.112, 6.458], [7.77, 4.596, 13.772], [3.549, 6.468, 11.8], [9.367, 9.502, 11.478], [4.363, 8.638, 10.645], [0.808, 8.164, 13.32], [8.066, 5.465, 8.893], [5.188, 4.124, 10.982], [8.583, 0.429, 11.679], [8.619, 6.443, 6.34], [5.19, 9.317, 8.226], [2.451, 5.576, 8.65], [8.099, 9.102, 6.005], [5.497, 3.919, 23.807], [4.028, 7.419, 25.194], [2.732, 2.172, 25.569], [4.12, 2.177, 21.787], [5.174, 9.169, 25.62], [6.858, 5.565, 21.913], [0.79, 9.85, 15.963], [8.027, 3.92, 23.617], [5.81, 7.842, 15.572], [6.614, 5.669, 24.098], [1.363, 2.172, 24.095], [2.908, 3.614, 17.014], [9.446, 2.115, 21.619], [1.646, 5.502, 21.894], [1.364, 9.171, 24.092], [0.258, 5.816, 20.399], [10.425, 2.169, 25.621], [3.017, 0.437, 21.518], [9.946, 3.93, 20.16], [2.733, 9.174, 25.567], [2.731, 5.675, 25.568], [4.027, 0.419, 25.197], [8.268, 3.938, 21.529], [4.341, 0.452, 19.988], [2.991, 3.876, 21.42], [6.863, 0.443, 20.029], [9.657, 0.415, 19.949], [7.871, 2.978, 17.493], [5.537, 9.3, 20.175], [2.777, 7.421, 23.61], [1.616, 9.253, 21.95], [5.172, 5.668, 25.62], [6.886, 3.892, 20.019], [7.982, 5.672, 25.574], [6.918, 2.176, 21.959], [5.581, 2.113, 20.264], [0.247, 3.921, 23.808], [6.86, 9.182, 21.907], [0.248, 7.421, 23.807], [10.426, 9.171, 25.62], [9.278, 7.42, 25.2], [8.713, 8.279, 16.786], [0.142, 2.192, 18.414], [2.434, 7.424, 18.263], [9.732, 4.881, 17.394], [0.282, 9.174, 20.296], [4.026, 3.918, 25.198], [8.028, 0.42, 23.615], [9.342, 9.14, 21.734], [7.984, 2.172, 25.575], [8.029, 7.419, 23.616], [1.07, 3.853, 17.741], [7.224, 5.695, 18.406], [6.615, 2.171, 24.1], [6.187, 9.074, 18.156], [9.52, 7.396, 19.977], [4.244, 5.91, 21.297], [2.777, 0.421, 23.611], [5.499, 0.421, 23.808], [9.28, 0.419, 25.198], [0.249, 0.42, 23.804], [1.362, 5.672, 24.094], [3.132, 7.584, 21.524], [5.174, 2.17, 25.624], [6.615, 9.17, 24.097], [8.214, 0.378, 21.496], [5.501, 7.42, 23.807], [9.277, 3.92, 25.201], [7.983, 9.173, 25.573], [8.093, 7.387, 21.499], [2.775, 3.921, 23.613], [10.424, 5.671, 25.622], [1.849, 3.289, 19.765], [6.389, 7.31, 20.237], [1.506, 5.614, 18.652], [0.539, 3.226, 15.644], [4.667, 3.077, 16.779], [0.315, 2.024, 20.237], [6.998, 10.377, 15.83], [1.269, 7.032, 16.444], [4.512, 3.913, 20.075], [3.865, 7.775, 14.898], [5.813, 4.412, 16.555], [3.789, 8.238, 19.573], [4.228, 9.226, 21.866], [4.638, 5.991, 18.616], [1.533, 2.222, 21.916], [0.779, 8.677, 18.258], [10.423, 2.497, 14.163], [1.566, 7.462, 20.258], [4.744, 2.06, 15.407], [5.265, 2.151, 18.187], [4.802, 8.243, 13.267], [7.951, 4.621, 17.155], [7.956, 5.051, 15.297], [5.683, 5.514, 19.924], [0.099, 8.373, 16.344], [3.652, 6.101, 14.858], [1.534, 0.501, 20.097], [3.481, 8.284, 16.6], [9.33, 5.709, 21.856], [0.967, 6.864, 12.358], [6.937, 8.855, 16.573], [8.994, 3.483, 13.507]]}, "structure_after_r2SCAN": {"cell_angstrom": [10.5, 10.5, 31.0], "elements": "O O O O O O O O O Si O O Si Si O Si Si Si O O O O O O O Si O O O O O Si O O O O O O O O O O Si Si Si O Si O O O Si O O O Si Si O O Si Si Si O Si O Si Si O O Si O Si Si O Hf O O O O O O O Hf Hf O O O Hf Hf O Hf O O O Hf Hf O Hf O O O Hf O O O O O O Hf O O O O Hf O O Hf O Hf Hf O O O O Hf O Hf O O O O O Hf O Hf Hf O Hf Hf O Hf O Hf O O O O O O W W O O O W O O O O O O W O O O O Mo O W Mo O O O O O W O", "tags": "10010001001010111010110111011000110111100011001000000010111011111011000022212112122111212112221111111212121121222111112212211211122222122122212211111111111111111111111111111111", "positions_angstrom": [[2.321, 2.465, 10.45], [7.977, 2.748, 7.003], [0.426, 9.484, 7.585], [10.057, 7.88, 14.374], [2.584, 2.646, 5.875], [4.185, 0.449, 6.336], [9.515, 9.741, 5.398], [1.626, 5.789, 10.004], [2.039, 4.202, 7.901], [7.746, 1.691, 8.198], [0.163, 9.396, 12.343], [6.371, 1.012, 7.741], [3.216, 1.857, 9.223], [0.568, 9.525, 5.959], [6.175, 3.979, 13.359], [5.089, 4.342, 9.351], [1.98, 5.924, 11.574], [9.56, 9.828, 8.373], [6.432, 10.212, 10.383], [1.297, 8.131, 5.461], [8.398, 6.159, 10.296], [4.357, 2.968, 8.761], [8.597, 4.931, 5.761], [8.323, 8.286, 11.855], [7.531, 2.072, 9.765], [2.349, 2.914, 12.016], [0.085, 3.268, 6.373], [9.545, 0.965, 14.411], [7.964, 5.882, 12.852], [8.351, 9.051, 7.617], [9.152, 0.88, 8.203], [5.559, 10.349, 6.994], [3.819, 2.706, 12.656], [2.147, 8.385, 13.966], [2.138, 6.81, 7.637], [4.037, 0.616, 9.834], [9.709, 9.378, 9.898], [6.224, 1.819, 11.983], [1.874, 4.443, 12.203], [9.245, 4.48, 8.345], [2.243, 1.184, 8.028], [7.773, 6.522, 7.712], [7.682, 6.834, 11.59], [4.653, 7.583, 11.77], [9.147, 3.828, 6.837], [1.614, 5.299, 5.578], [5.334, 3.144, 12.254], [8.038, 7.598, 5.376], [1.598, 0.23, 5.626], [6.657, 4.666, 8.972], [1.607, 3.85, 6.383], [4.051, 5.562, 8.895], [10.165, 6.702, 6.741], [6.602, 9.758, 5.854], [7.181, 1.024, 10.973], [1.216, 6.734, 6.302], [1.172, 2.112, 12.859], [6.087, 6.942, 11.364], [4.984, 9.819, 9.759], [2.69, 1.112, 6.458], [7.633, 4.578, 13.722], [3.483, 6.469, 11.74], [9.305, 9.508, 11.458], [4.292, 8.672, 10.636], [0.698, 8.145, 13.248], [8.066, 5.465, 8.893], [5.138, 4.095, 10.954], [8.541, 0.442, 11.662], [8.619, 6.443, 6.34], [5.19, 9.317, 8.226], [2.451, 5.576, 8.65], [8.099, 9.102, 6.005], [4.997, 3.728, 23.667], [3.527, 7.228, 25.054], [2.231, 1.982, 25.429], [3.634, 1.995, 21.659], [4.674, 8.978, 25.48], [6.384, 5.363, 21.779], [0.581, 9.812, 15.888], [7.526, 3.73, 23.477], [5.61, 7.673, 15.529], [6.113, 5.478, 23.958], [0.863, 1.981, 23.954], [2.614, 3.431, 16.909], [8.97, 1.92, 21.492], [1.162, 5.323, 21.741], [0.864, 8.98, 23.952], [-0.207, 5.646, 20.227], [9.925, 1.978, 25.481], [2.544, 0.252, 21.386], [9.518, 3.732, 20.083], [2.232, 8.983, 25.427], [2.23, 5.484, 25.428], [3.527, 0.228, 25.057], [7.815, 3.754, 21.406], [3.879, 0.262, 19.866], [2.536, 3.711, 21.288], [6.404, 0.263, 19.916], [9.194, 0.237, 19.809], [7.556, 2.807, 17.434], [5.079, 9.117, 20.064], [2.277, 7.23, 23.47], [1.135, 9.06, 21.808], [4.672, 5.478, 25.479], [6.441, 3.705, 19.88], [7.481, 5.481, 25.433], [6.44, 1.998, 21.824], [5.109, 1.919, 20.149], [-0.253, 3.731, 23.668], [6.385, 8.993, 21.774], [-0.252, 7.23, 23.666], [9.925, 8.98, 25.48], [8.778, 7.23, 25.06], [8.45, 8.267, 16.64], [-0.295, 2.037, 18.282], [2.046, 7.244, 18.132], [9.409, 4.707, 17.431], [-0.174, 8.996, 20.16], [3.526, 3.727, 25.058], [7.527, 0.23, 23.475], [8.873, 8.951, 21.593], [7.483, 1.982, 25.434], [7.528, 7.229, 23.475], [0.773, 3.654, 17.649], [6.84, 5.523, 18.318], [6.114, 1.98, 23.959], [5.879, 8.908, 18.092], [9.056, 7.232, 19.812], [3.763, 5.721, 21.146], [2.277, 0.23, 23.471], [4.999, 0.23, 23.667], [8.78, 0.228, 25.058], [-0.252, 0.23, 23.663], [0.862, 5.481, 23.954], [2.655, 7.388, 21.396], [4.674, 1.979, 25.484], [6.115, 8.979, 23.957], [7.748, 0.193, 21.368], [5.001, 7.229, 23.666], [8.777, 3.729, 25.061], [7.482, 8.982, 25.432], [7.635, 7.211, 21.356], [2.274, 3.73, 23.473], [9.924, 5.48, 25.482], [1.44, 3.069, 19.629], [5.916, 7.109, 20.128], [1.185, 5.42, 18.539], [0.275, 3.159, 15.53], [4.356, 2.867, 16.646], [-0.154, 1.832, 20.098], [6.594, 10.301, 15.782], [0.956, 6.946, 16.316], [4.068, 3.726, 19.949], [3.692, 7.672, 14.84], [5.552, 4.159, 16.395], [3.364, 8.035, 19.46], [3.746, 9.036, 21.744], [4.241, 5.758, 18.449], [1.047, 2.043, 21.774], [0.412, 8.548, 18.127], [10.237, 2.449, 14.016], [1.102, 7.281, 20.107], [4.378, 1.821, 15.292], [4.909, 1.933, 18.064], [4.687, 8.22, 13.252], [7.64, 4.448, 17.106], [7.793, 4.943, 15.269], [5.257, 5.311, 19.784], [-0.164, 8.346, 16.213], [3.446, 6.007, 14.712], [1.078, 0.315, 19.955], [3.241, 8.1, 16.541], [8.859, 5.548, 21.687], [0.875, 6.856, 12.279], [6.655, 8.774, 16.515], [8.845, 3.48, 13.362]]}, "run_times": ["melt and quench of 2 cells with the learned potential PET-MAD, 64 runs (176 atoms): 2,081 to 5,469 s each on 4 vCPUs (AMD EPYC, Intel Xeon).", "r²SCAN relaxation, 127 runs (176 atoms): 154 to 815 s each on 16 vCPUs (AMD EPYC, Intel Xeon).", "HSE06 single point, 4 runs (176 atoms): 682 to 804 s each on 16 vCPUs (AMD EPYC, Intel Xeon)."]}